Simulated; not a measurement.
{"fragment": "OH", "formula": "HO", "covered_by": "Me-amd*, 4 in the cell, or 2.5 a nm²", "abbreviations": {"Me-amd": "N,N'-dimethylacetamidinate, C4H9N2"}, "face": "Ir(111)", "about": "Part of a network of reactions for the thermal atomic layer deposition of Ir on itself. The slab was cut from the crystal at rev-vdW-DF2's lattice (a = 3.859 Å), and is 11.1 Å thick, with its lowest 67% of atoms held. In rev-vdW-DF2's tests of this slab with Cl, CO and an adatom, a finer k-mesh than the energies' moved an energy of adsorption by up to 0.02 eV (1.0%), a wider cell (where the site was the same) by 0.05 eV (2.3%), and more held layers by 0.06 eV (2.9%), where the percentages are of those energies' mean size.", "method": "Plane-wave PAW DFT in our DFT code. rev-vdW-DF2 made the structures and vibrations, from starts that learned potentials proposed, and r²SCAN+rVV10, optB88-vdW and RPBE are single points on those structures. optB88-vdW is close kin to rev-vdW-DF2, so their agreement shows little. RPBE has no dispersion, so it binds large fragments too weakly, to the slab and to each other. A star marks what is adsorbed. Energies are electronic, with no zero-point energy unless they say so. PET-MAD ran with D3 dispersion. The slab is Ir150, with its lowest 100 atoms held, in a cell of 1.61 nm² by 30 Å, with a dipole correction. Its k-mesh is 2×2 shifted for structures and 3×3 shifted for energies, which are extrapolated from a Gaussian smearing of 0.2 eV. Each energy had a search for lower electronic states. rev-vdW-DF2's also tested for a magnet, and the other methods have spin only where it found one. In a bond or a structure the slab's atoms are marked (s) and the layer's (l), and z is from the slab's highest atom under the layer alone. Atoms count as bonded within 1.22 times the sum of their covalent radii plus 0.1 Å, and hollows of different stacking aren't told apart. Wavenumbers are with the slab held still, so by the reduced mass the stretch of a bond to one of its atoms is too low, by up to about half where that atom is much the lighter. The layer is held still too, so the stretch of a heavy atom's bond to one of its light atoms can be several times too low. The layer's copies are spectators, and whatever the equation names is added to them. Every structure has that same count, which stay whole on the slab but are arranged anew, and its energy is taken against the layer alone, as its own search arranged it, which needn't be the lowest way. What is added can squeeze the spectators into the rest of a small cell, which can cost more than on a wide face at this coverage. Only a metal atom that is added, bare or in a complex, may bond to spectators, and not if one of its ligands is their like. Any other bond to one counts as another species, and so as another step. Whether such a layer would form, or last at a process's temperature, isn't tested here.", "the_layer_alone_in_rev-vdW-DF2": {"copies_by_their_bonds": {"N to 1 Ir (×2)": 4}}, "known_errors": ["Against 9 binding energies of H, O and small molecules on Ru, Rh and Ir, derived from measurements, the mean absolute error was 0.33 eV (29% of the mean size) in rev-vdW-DF2, 0.49 (43%) in r²SCAN+rVV10, 0.33 (29%) in optB88-vdW and 0.29 (25%) in RPBE. In rev-vdW-DF2, all of them were too strong. RPBE's error is mostly that of NH₃ and two alkanes, which it binds too weakly or not at all. In rev-vdW-DF2, 7 differences between them of over 0.2 eV (0.61 on average) were 25% off, and 100% had the right sign. So rev-vdW-DF2 missed our pass mark (0.2 eV and 25%, with differences under 50% off and 85% right in sign). Trends between faces are barely tested. No measured case had a halogen, a precursor or a large ligand, or was on Mo or a compound.", "That check is of clean faces. Among spectators only two values were checked, water's binding among O on Ru and CO's barrier to burning among O on Rh (with 0.44 of a layer, against the measured 0.5), and the mean absolute error was 0.18 eV (20% of the mean size) in rev-vdW-DF2, 0.33 (37%) in r²SCAN+rVV10, 0.18 (21%) in optB88-vdW and 0.27 (30%) in RPBE. These are too few for a pass.", "A lower arrangement may exist. A fragment that is no step's reactant has seldom had such a start.", "Of 161 random states and tops on covered faces, a search twice as long from another seed found one lower by over 0.1 eV for 29 (18%), by 1.12 eV at most, and only a higher one for 25. It found one for 1 of the 2 that had none.", "In 14 random cases with no spin in the narrower cells, VASP's r²SCAN+rVV10 gave the saddles' heights over their two ends within 0.008 eV of this program's on average (1.0% of their mean size), and 0.04 eV at worst."], "search": "The learned potential PET-MAD relaxed 73 starts, and then 32 changes to the lowest. Some were set aside, as a spectator broke up (5 starts). Another learned potential relaxed the lowest again. DFT relaxed 4 of the proposed structures.", "reaction": "H2O(g) → OH* + 0.5 H2(g)", "its_energy_eV": {"covered": {"rev-vdW-DF2": 0.17, "r²SCAN+rVV10": 0.11, "optB88-vdW": 0.1, "RPBE": 0.53, "range": "0.43 eV, 189% of their mean size (0.07 eV without RPBE)", "signs": "agree"}, "clean": {"rev-vdW-DF2": 0.2, "r²SCAN+rVV10": 0.1, "optB88-vdW": 0.18, "RPBE": 0.67}}, "rise_from_the_clean_face_eV": {"rev-vdW-DF2": -0.03, "r²SCAN+rVV10": 0.02, "optB88-vdW": -0.08, "RPBE": -0.14, "range": "0.16 eV, of values near zero (0.10 eV without RPBE)", "signs": "too near zero to tell"}, "in_rev-vdW-DF2": {"bonded": "O to 1 Ir", "bonded_on_the_clean_face": "O to 2 Ir", "bonds_to_the_slab_Å": {"O1–Ir(s)": [2.03]}, "own_bonds_Å": {"O1–H2": 0.98}, "bader_charge_e": -0.48, "bader_charges_e": {"O1": -0.99, "H2": 0.51}, "work_function_eV": {"the_layer_alone": 3.1, "with_it": 3.14}, "wavenumbers_cm-1": "119 173 200 446 895 3569", "to_the_nearest_spectators_Å": ["O1–C(l) 2.66", "O1–H(l) 3.00", "H2–N(l) 4.01"], "structure_Å": "O1 0.00 0.00 1.97; H2 -0.56 0.78 2.14; Ir(s) 0.22 -0.04 -0.05; C(l) 2.27 -1.21 2.67; H(l) -2.56 -1.15 3.04; N(l) 0.05 4.75 2.05"}, "notes": ["Some of the clean face's values are from a cell of another width."], "run_times": ["a search for a fragment's layers with the learned potential PET-MAD (270 atoms): 10,262 s on 16 vCPUs (AMD EPYC).", "anneals by molecular dynamics, and relaxations with a learned potential, and not DFT (210 atoms): 48 s on one shared H100.", "relaxations with a learned potential, and not DFT, 2 runs (210 to 212 atoms): 1 to 2 s each on one shared H100.", "rev-vdW-DF2 relaxation of a slab in our DFT code, 8 runs (210 to 212 atoms): 354 to 1,170 s each on 16 vCPUs (AMD EPYC).", "rev-vdW-DF2 single point on a slab in our DFT code, with a search for lower electronic states, 2 runs (210 to 212 atoms): 713 to 1,086 s each on 32 vCPUs (AMD EPYC, Intel Xeon).", "a search for a fragment's poses with the learned potential PET-MAD (152 atoms): 222 s on 16 vCPUs (AMD EPYC).", "a search for a fragment's poses among spectators with the learned potential PET-MAD (212 atoms): 1,073 s on 16 vCPUs (Intel Xeon).", "r²SCAN+rVV10 single point on a slab in our DFT code, with a search for lower electronic states, 2 runs (210 to 212 atoms): 521 to 612 s each on 32 vCPUs (Intel Xeon).", "optB88-vdW single point on a slab in our DFT code, with a search for lower electronic states, 2 runs (210 to 212 atoms): 122 to 194 s each on 32 vCPUs (AMD EPYC, Intel Xeon).", "RPBE single point on a slab in our DFT code, with a search for lower electronic states, 2 runs (210 to 212 atoms): 116 to 217 s each on 32 vCPUs (AMD EPYC, Intel Xeon).", "rev-vdW-DF2 single point on a slab in our DFT code, with a search for lower electronic states (210 atoms): 254 s on 16 vCPUs (Intel Xeon).", "rev-vdW-DF2 force constants of an adsorbate by finite differences in our DFT code (212 atoms): 868 s on 16 vCPUs (AMD EPYC)."]}